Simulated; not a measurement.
{"material": "amorphous Si₆₄Al₂₅P₁₁ oxide", "nominal_atomic_percent": {"Al": 8.53, "O": 65.87, "P": 3.75, "Si": 21.84}, "how_its_cells_were_made": "The learned potential PET-MAD-S 1.6 cooled 6 melts of about 98 atoms (starting temperature 4000 to 4400 K) at 88 to 96 K/ps, with its pressure corrected to DFT's, to 45% of their starting temperature, and then to 300 K in a few ps. VASP, in r²SCAN+rVV10 without spin, then relaxed each glass's atoms and volume at 0 K. Springs kept the hot anions from pairing. So fast a quench leaves more disorder than a real glass has, and the composition may really crystallise or unmix.", "cell": "Number 2 of 6. One cell's values scatter about the glass's.", "atoms_in_the_cell": {"Al": 9, "O": 65, "P": 3, "Si": 22}, "structure": {"method": "A learned potential's quench, last relaxed in r²SCAN+rVV10 by our DFT code.", "cubic_cell_side_angstrom": 11.444, "positions_angstrom": {"Al": [[0.06, 7.41, 5.79], [7.77, 0.53, 1.97], [4.72, 4.63, 7.23], [0.72, 6.16, 1.23], [9.86, 7.57, 11.16], [7.24, 8.42, 5.4], [10.01, 10.91, 11.28], [7.47, 5.87, 6.98], [9.2, 5.09, 1.43]], "O": [[9.26, 8.65, 2.21], [4.62, 10.05, 3.88], [8.88, 5.68, 3.02], [2.17, 1.29, 0.25], [7.55, 9.12, 3.83], [4.15, 1.16, 4.74], [3.36, 8.99, 5.94], [8.47, 10.9, 10.53], [2.22, 10.85, 4.45], [1.72, 10.17, 0.18], [8.49, 4.51, 7.33], [4.74, 3.03, 6.6], [9.6, 3.44, 1.06], [9.99, 5.02, 5.26], [10.27, 7.09, 9.52], [9.46, 0.71, 1.19], [3.69, 4.67, 11.1], [9.06, 1.95, 10.21], [10.66, 9.22, 0.03], [8.1, 6.81, 5.42], [2.32, 0.18, 9.38], [8.43, 0.24, 8.08], [11.37, 0.3, 10.63], [6.05, 3.68, 10.92], [10.55, 2.93, 6.75], [7.26, 1.27, 3.41], [3.49, 7.65, 3.69], [5.02, 4.92, 8.9], [10.36, 10.31, 4.01], [1.23, 7.55, 0.29], [3.38, 3.04, 1.74], [3.56, 5.61, 2.06], [4.83, 1.38, 0.29], [7.42, 10.29, 1.67], [3.51, 0.43, 2.33], [5.9, 5.61, 6.5], [8.86, 0.52, 5.22], [8.12, 7.08, 8.12], [2.94, 4.91, 6.99], [10.41, 6.27, 0.83], [1.47, 1.74, 7.4], [6.86, 7.82, 1.75], [8.16, 7.81, 11.06], [1.34, 3.52, 5.52], [10.35, 10.58, 6.66], [1.2, 6.46, 2.9], [1.73, 10.64, 7.07], [0.99, 5.98, 5.94], [7.87, 9.55, 6.51], [3.96, 0.64, 7.3], [6.6, 1.28, 9.77], [0.05, 1.09, 5.21], [6.41, 1.13, 5.96], [0.81, 8.85, 5.36], [7.73, 5.45, 0.68], [2.87, 5.18, 4.51], [5.71, 6.42, 11.02], [0.38, 9.04, 2.31], [1.39, 4.62, 0.86], [9.39, 9.19, 8.58], [5.62, 8.02, 5.28], [7.37, 1.84, 0.75], [10.37, 7.52, 4.29], [8.29, 2.98, 5.2], [10.37, 7.44, 7.08]], "P": [[2.05, 4.9, 5.79], [9.51, 7.65, 8.32], [7.71, 8.95, 2.35]], "Si": [[4.83, 1.52, 6.19], [6.1, 2.1, 11.08], [9.25, 6.19, 4.44], [2.42, 0.46, 7.8], [3.65, 11.37, 3.85], [2.97, 4.46, 1.06], [8.94, 10.29, 7.41], [4.32, 8.64, 4.68], [10.55, 8.9, 3.28], [3.46, 1.54, 1.17], [10.34, 11.38, 5.25], [8.11, 0.71, 9.59], [7.62, 1.51, 4.96], [1.51, 0.13, 10.78], [0.49, 2.29, 6.24], [0.76, 9.0, 0.7], [9.31, 3.81, 6.17], [2.76, 6.29, 3.28], [9.04, 2.15, 0.37], [5.13, 4.97, 10.45], [2.01, 9.84, 5.71], [7.08, 6.85, 0.32]]}}, "density": {"method": "The volume that VASP's r²SCAN+rVV10 gave after the learned potential's quench.", "known_error": "It was 4% from the measured density (root mean square) in 45 oxide glasses and dense films.", "g_per_cm3": 2.21}, "thermal_conductivity": {"method": "Calculated by the harmonic theory of Allen and Feldman, in r²SCAN+rVV10 without spin, by our plane-wave PAW DFT code. That relaxed the cell's atoms again at its volume, to 0.003 eV/Å, and found its force constants by perturbation theory, at 500 eV and Γ. They were interpolated to 4×4×4 wavevectors, with the long-ranged forces of the Born charges. A mode's diffusivity sums its couplings to the others by the heat flux, and we gave that sum's delta function a Gaussian's standard deviation of 1.5 meV, which is four spacings of the lower half of the modes. The modes have Bose–Einstein statistics, and the structure is frozen at every temperature. Anharmonicity, the long free paths of sound waves, any electrons' heat and a film's interfaces are left out.", "known_error": "It usually reads low, and it failed its check on films. For about 55 bulk oxide glasses at room temperature, it gave a median 0.8 of the measured value, and 0.65 to 1.1 for eight in ten. About a quarter of those were measured as diffusivities, which we multiplied by our own heat capacities. For 19 oxide and nitride films the median was 0.8 too, but that range was 0.5 to 1.6, and it predicted the changes between one laboratory's films no better than assuming none. In–Zn and In–Ga–Zn oxides read 0.45 to 0.75, and no oxide of Hf or Zr could be checked. Other temperatures are nearly unchecked, and the cold values can be much lower still, as Si₃N₄'s was at 100 K.", "cautions": ["Some of these results are doubtful; see the notes after them."], "at_300_k_w_per_m_k": 0.899, "along_x_y_and_z_at_300_k_w_per_m_k": [0.835, 1.04, 0.819], "by_temperature_w_per_m_k": {"100 K": 0.459, "150 K": 0.629, "200 K": 0.748, "250 K": 0.834, "300 K": 0.899, "400 K": 0.988, "500 K": 1.04, "600 K": 1.08}, "notes_on_the_results": {"cautions": ["In this cell, some interpolated modes away from Γ are imaginary, and are left out."]}}, "dielectric_response": {"method": "Perturbation theory in r²SCAN+rVV10 by our DFT code, on a shifted 2×2×2 mesh, with the ions' part from the harmonic modes at Γ. One soft mode can dominate that part in a cell.", "known_error": "These weren't themselves checked against measurements. In 356 oxide cells both constants were a median 2% above those of a method in VASP, whose static constant erred by about 25% against measured oxides. That one was 1.6 to 1.8 times too high for five of nine films with much La or Zr, and only 0.4 to 0.6 of the four highest measured constants, those of Nb₂O₅, SrTa₂O₆, LaLuO₃ and a bismuth borate.", "electronic_dielectric_constant": 2.15, "static_dielectric_constant": 4.06, "mean_born_charges_e": {"Al": 2.65, "O": -1.6, "P": 3.51, "Si": 3.16}}, "run_times": ["r²SCAN+rVV10 relaxation, perturbation theory with a field and Allen–Feldman sums in our DFT code (99 atoms): 551 s on 16 vCPUs (AMD EPYC)."]}